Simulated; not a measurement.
{"formula": "Ba2Au4Sn3Ge", "space_group": "P-4m2", "property": "band gap", "method": {"name": "HSE06, without phonons or spin–orbit coupling", "program": "dft", "known_error": "In our tests HSE06 closed several narrow gaps, of up to 0.3 eV, and an optical one of 0.75 eV. A zero can also be false where the real crystal has a lower symmetry."}, "values": {"band_gap_eV": 0.0, "band_gap_with_spin_orbit_eV": null}, "structure": {"cell": {"a": 4.815, "c": 11.021}, "sites": [["Ba", "2g", 0, 0.5, 0.2497], ["Au", "1a", 0, 0, 0], ["Au", "1b", 0.5, 0.5, 0], ["Au", "2g", 0, 0.5, 0.6216], ["Sn", "1c", 0.5, 0.5, 0.5], ["Sn", "2g", 0, 0.5, 0.8725], ["Ge", "1d", 0, 0, 0.5]], "relaxed_in": "r²SCAN", "starting_structure": "a calculated one from the Alexandria database"}, "ground_state": {"method": "r²SCAN", "program": "dft", "energy_above_hull_meV_per_atom": 14, "band_gap_eV": 0.0, "band_gap_with_spin_orbit_eV": 0.0, "magnetic_order": "none"}, "notes_on_the_results": {"notes": ["HSE06 with spin–orbit coupling wasn't run, since so plain a metal would have no gap with it either."]}, "run_times": {"this_property": ["HSE06 single point with band energies (10 atoms, 64 k-points, bands at 6 k-points): 43 s on 16 vCPUs (AMD EPYC)."]}}